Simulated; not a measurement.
{"material": "amorphous B₁O₁.₂₉N₀.₁₄ on 4H-SiC", "family": "amorphous insulators on GaN and silicon carbide", "design": {"channel": "4H-SiC", "host": "B", "guest": null, "share": 0.3, "nitrogen": 0.1}, "what": "one periodic stack of amorphous B₁O₁.₂₉N₀.₁₄ and 4H-SiC(0001), with two interfaces", "formula": "B52C120H24N8O78Si120", "method": "Quenched from the melt with the learned potential PET-MAD, and partly relaxed in r²SCAN with the channel's inner planes held. The barriers use this stack's line-up, HSE06 edges for the channel, and dielectric-dependent PBE0 edges for the vibrating glass. The channel is two mirrored halves, whose backs are capped with hydrogen and face each other across a gap.", "check_against_measurements": {"summary": "Barriers for holes were compared with 18 photoemission values from three groups, mostly of simple oxides on GaN. A change of insulator within one group's values was 0.63 eV off, against 1.03 eV for predicting no change, but among the metal oxides alone it was hardly better than predicting no change. Barriers for electrons failed the same check (1.6 eV off, no better than no change), and oxynitrides, the interface's own dipole and the other properties are unchecked.", "properties": {"barrier for holes": {"bar": "missed, with an error in a change of 0.63 eV, where 0.5 was allowed and predicting no change gives 1.03", "least_change_taken_as_resolved": "0.65 eV"}}, "failed": {"barrier for electrons": "an error in a change of 1.63 eV, against a bar of 0.50 and 1.60 for predicting no change"}}, "known_limit": "Against 12 measured cases on GaN and SiC, ten of this method's conduction edges were within about 0.8 eV, as often high as low. MgO's was about 3 eV too low, and that of an oxide of Al and Ti 1.5 eV too high. So a change in the barrier for electrons between insulators was no better than predicting none.", "caveats": ["By our own rule, a cell is partly crystallised if its cations' strongest Bragg peak is over half a perfect crystal's. Glassy ones have 0.15 to 0.4 of it, and some lie between.", "The hybrid's gaps of these glasses can miss those of real films by about 2 eV either way. Silica's is 9.9 eV against a measured 8.9 (Afanas'ev and Stesmans, 2000), and MgO's barriers on GaN are 2.3 eV for holes and 0.1 for electrons, against a measured 1.2 and 2.8 (Supardan and colleagues, 2019)."], "quench_ps": 14.1, "partly_crystallised": false, "strongest_bragg_peak_of_the_cations": 0.122, "barriers_ev": {"electrons": 2.982, "holes": 3.204}, "r2scan_gap_at_one_k_point_ev": 2.196, "largest_force_left_ev_angstrom": 0.11, "structure_from_learned_potential": {"lattice_angstrom": [[9.228, 5.328, 0.0], [-9.228, 5.328, 0.0], [0.0, 0.0, 47.004]], "sites_fractional": [["Si", 0.9961, 0.495, 0.583], ["Si", 0.1657, 0.8361, 0.5852], ["Si", 0.9986, 0.012, 0.5841], ["Si", 0.1718, 0.3353, 0.5832], ["Si", 0.3369, 0.6723, 0.5837], ["Si", 0.3196, 0.1628, 0.5845], ["Si", 0.4936, 0.4968, 0.5818], ["Si", 0.6686, 0.8307, 0.5802], ["Si", 0.5005, 0.0031, 0.5824], ["Si", 0.6627, 0.3317, 0.5829], ["Si", 0.828, 0.6677, 0.5832], ["Si", 0.8315, 0.1638, 0.5818], ["C", 0.1653, 0.668, 0.5717], ["C", 0.3307, 0.0002, 0.5707], ["C", 0.1637, 0.1681, 0.5681], ["C", 0.332, 0.505, 0.569], ["C", 0.5019, 0.8364, 0.5696], ["C", 0.4939, 0.3289, 0.5706], ["C", 0.6624, 0.6613, 0.5682], ["C", 0.8313, 0.9993, 0.5681], ["C", 0.6671, 0.1686, 0.5693], ["C", 0.8312, 0.5014, 0.5704], ["C", 0.9987, 0.8375, 0.5722], ["C", 0.0004, 0.3318, 0.57], ["Si", 0.1664, 0.667, 0.5303], ["Si", 0.3322, 0.0001, 0.53], ["Si", 0.1661, 0.1668, 0.5291], ["Si", 0.3328, 0.5009, 0.5293], ["Si", 0.5002, 0.8338, 0.5293], ["Si", 0.4983, 0.3319, 0.5299], ["Si", 0.6659, 0.6652, 0.5288], ["Si", 0.8338, 0.0003, 0.5288], ["Si", 0.6667, 0.167, 0.5293], ["Si", 0.8328, 0.5003, 0.5298], ["Si", 0.0002, 0.8347, 0.5305], ["Si", 0.0004, 0.3328, 0.5297], ["C", 0.1667, 0.5, 0.5162], ["C", 0.3333, 0.8333, 0.5162], ["C", 0.1667, 1.0, 0.5162], ["C", 0.3333, 0.3333, 0.5162], ["C", 0.5, 0.6667, 0.5162], ["C", 0.5, 0.1667, 0.5162], ["C", 0.6667, 0.5, 0.5162], ["C", 0.8333, 0.8333, 0.5162], ["C", 0.6667, 1.0, 0.5162], ["C", 0.8333, 0.3333, 0.5162], ["C", 0.0, 0.6667, 0.5162], ["C", 0.0, 0.1667, 0.5162], ["Si", 0.1667, 0.5, 0.4759], ["Si", 0.3333, 0.8333, 0.4759], ["Si", 0.1667, 1.0, 0.4759], ["Si", 0.3333, 0.3333, 0.4759], ["Si", 0.5, 0.6667, 0.4759], ["Si", 0.5, 0.1667, 0.4759], ["Si", 0.6667, 0.5, 0.4759], ["Si", 0.8333, 0.8333, 0.4759], ["Si", 0.6667, 1.0, 0.4759], ["Si", 0.8333, 0.3333, 0.4759], ["Si", 0.0, 0.6667, 0.4759], ["Si", 0.0, 0.1667, 0.4759], ["C", 0.1667, 0.6667, 0.4625], ["C", 0.3333, 0.0, 0.4625], ["C", 0.1667, 0.1667, 0.4625], ["C", 0.3333, 0.5, 0.4625], ["C", 0.5, 0.8333, 0.4625], ["C", 0.5, 0.3333, 0.4625], ["C", 0.6667, 0.6667, 0.4625], ["C", 0.8333, 0.0, 0.4625], ["C", 0.6667, 0.1667, 0.4625], ["C", 0.8333, 0.5, 0.4625], ["C", 0.0, 0.8333, 0.4625], ["C", 0.0, 0.3333, 0.4625], ["Si", 0.1667, 0.6667, 0.4223], ["Si", 0.3333, 0.0, 0.4223], ["Si", 0.1667, 0.1667, 0.4223], ["Si", 0.3333, 0.5, 0.4223], ["Si", 0.5, 0.8333, 0.4223], ["Si", 0.5, 0.3333, 0.4223], ["Si", 0.6667, 0.6667, 0.4223], ["Si", 0.8333, 0.0, 0.4223], ["Si", 0.6667, 0.1667, 0.4223], ["Si", 0.8333, 0.5, 0.4223], ["Si", 0.0, 0.8333, 0.4223], ["Si", 0.0, 0.3333, 0.4223], ["C", 1.0, 0.5, 0.409], ["C", 0.1667, 0.8333, 0.409], ["C", 0.0, 0.0, 0.409], ["C", 0.1667, 0.3333, 0.409], ["C", 0.3333, 0.6667, 0.409], ["C", 0.3333, 0.1667, 0.409], ["C", 0.5, 0.5, 0.409], ["C", 0.6667, 0.8333, 0.409], ["C", 0.5, 1.0, 0.409], ["C", 0.6667, 0.3333, 0.409], ["C", 0.8333, 0.6667, 0.409], ["C", 0.8333, 0.1667, 0.409], ["Si", 1.0, 0.5, 0.3688], ["Si", 0.1667, 0.8333, 0.3688], ["Si", 0.0, 0.0, 0.3688], ["Si", 0.1667, 0.3333, 0.3688], ["Si", 0.3333, 0.6667, 0.3688], ["Si", 0.3333, 0.1667, 0.3688], ["Si", 0.5, 0.5, 0.3688], ["Si", 0.6667, 0.8333, 0.3688], ["Si", 0.5, 1.0, 0.3688], ["Si", 0.6667, 0.3333, 0.3688], ["Si", 0.8333, 0.6667, 0.3688], ["Si", 0.8333, 0.1667, 0.3688], ["C", 0.1667, 0.6667, 0.3553], ["C", 0.3333, 0.0, 0.3553], ["C", 0.1667, 0.1667, 0.3553], ["C", 0.3333, 0.5, 0.3553], ["C", 0.5, 0.8333, 0.3553], ["C", 0.5, 0.3333, 0.3553], ["C", 0.6667, 0.6667, 0.3553], ["C", 0.8333, 0.0, 0.3553], ["C", 0.6667, 0.1667, 0.3553], ["C", 0.8333, 0.5, 0.3553], ["C", 0.0, 0.8333, 0.3553], ["C", 0.0, 0.3333, 0.3553], ["H", 0.1667, 0.6667, 0.3326], ["H", 0.3333, 0.0, 0.3326], ["H", 0.1667, 0.1667, 0.3326], ["H", 0.3333, 0.5, 0.3326], ["H", 0.5, 0.8333, 0.3326], ["H", 0.5, 0.3333, 0.3326], ["H", 0.6667, 0.6667, 0.3326], ["H", 0.8333, 0.0, 0.3326], ["H", 0.6667, 0.1667, 0.3326], ["H", 0.8333, 0.5, 0.3326], ["H", 0.0, 0.8333, 0.3326], ["H", 0.0, 0.3333, 0.3326], ["Si", 0.9955, 0.5079, 0.9988], ["Si", 0.1716, 0.8369, 0.0025], ["Si", 0.0057, 0.9933, 0.9988], ["Si", 0.1663, 0.3385, 0.0002], ["Si", 0.3348, 0.6704, 0.999], ["Si", 0.3286, 0.1678, 0.0012], ["Si", 0.4999, 0.5013, 0.0], ["Si", 0.6685, 0.8355, 0.0001], ["Si", 0.5028, 0.0063, 0.0009], ["Si", 0.6617, 0.3266, 0.0007], ["Si", 0.8261, 0.6592, 0.0024], ["Si", 0.8362, 0.168, 0.9986], ["C", 0.1673, 0.667, 0.0131], ["C", 0.3359, 0.0048, 0.0144], ["C", 0.1627, 0.1677, 0.0135], ["C", 0.3343, 0.5033, 0.013], ["C", 0.501, 0.8369, 0.0127], ["C", 0.4978, 0.3333, 0.0132], ["C", 0.6643, 0.6675, 0.0138], ["C", 0.8391, 0.0013, 0.0117], ["C", 0.6705, 0.1664, 0.0141], ["C", 0.8275, 0.4942, 0.0143], ["C", 0.998, 0.8275, 0.0141], ["C", 0.9991, 0.3392, 0.0117], ["Si", 0.1666, 0.666, 0.0535], ["Si", 0.3341, 0.0011, 0.0542], ["Si", 0.1653, 0.1667, 0.0536], ["Si", 0.3336, 0.5008, 0.0534], ["Si", 0.5, 0.8339, 0.0533], ["Si", 0.4996, 0.3334, 0.0536], ["Si", 0.666, 0.6669, 0.0538], ["Si", 0.8349, 0.0006, 0.0528], ["Si", 0.6679, 0.1666, 0.0538], ["Si", 0.8325, 0.4984, 0.054], ["Si", 0.9994, 0.8327, 0.054], ["Si", 0.9995, 0.3346, 0.0529], ["C", 0.1667, 0.5, 0.0668], ["C", 0.3333, 0.8333, 0.0668], ["C", 0.1667, 1.0, 0.0668], ["C", 0.3333, 0.3333, 0.0668], ["C", 0.5, 0.6667, 0.0668], ["C", 0.5, 0.1667, 0.0668], ["C", 0.6667, 0.5, 0.0668], ["C", 0.8333, 0.8333, 0.0668], ["C", 0.6667, 1.0, 0.0668], ["C", 0.8333, 0.3333, 0.0668], ["C", 0.0, 0.6667, 0.0668], ["C", 0.0, 0.1667, 0.0668], ["Si", 0.1667, 0.5, 0.1071], ["Si", 0.3333, 0.8333, 0.1071], ["Si", 0.1667, 1.0, 0.1071], ["Si", 0.3333, 0.3333, 0.1071], ["Si", 0.5, 0.6667, 0.1071], ["Si", 0.5, 0.1667, 0.1071], ["Si", 0.6667, 0.5, 0.1071], ["Si", 0.8333, 0.8333, 0.1071], ["Si", 0.6667, 1.0, 0.1071], ["Si", 0.8333, 0.3333, 0.1071], ["Si", 0.0, 0.6667, 0.1071], ["Si", 0.0, 0.1667, 0.1071], ["C", 0.1667, 0.6667, 0.1206], ["C", 0.3333, 0.0, 0.1206], ["C", 0.1667, 0.1667, 0.1206], ["C", 0.3333, 0.5, 0.1206], ["C", 0.5, 0.8333, 0.1206], ["C", 0.5, 0.3333, 0.1206], ["C", 0.6667, 0.6667, 0.1206], ["C", 0.8333, 0.0, 0.1206], ["C", 0.6667, 0.1667, 0.1206], ["C", 0.8333, 0.5, 0.1206], ["C", 0.0, 0.8333, 0.1206], ["C", 0.0, 0.3333, 0.1206], ["Si", 0.1667, 0.6667, 0.1607], ["Si", 0.3333, 0.0, 0.1607], ["Si", 0.1667, 0.1667, 0.1607], ["Si", 0.3333, 0.5, 0.1607], ["Si", 0.5, 0.8333, 0.1607], ["Si", 0.5, 0.3333, 0.1607], ["Si", 0.6667, 0.6667, 0.1607], ["Si", 0.8333, 0.0, 0.1607], ["Si", 0.6667, 0.1667, 0.1607], ["Si", 0.8333, 0.5, 0.1607], ["Si", 0.0, 0.8333, 0.1607], ["Si", 0.0, 0.3333, 0.1607], ["C", 1.0, 0.5, 0.174], ["C", 0.1667, 0.8333, 0.174], ["C", 0.0, 0.0, 0.174], ["C", 0.1667, 0.3333, 0.174], ["C", 0.3333, 0.6667, 0.174], ["C", 0.3333, 0.1667, 0.174], ["C", 0.5, 0.5, 0.174], ["C", 0.6667, 0.8333, 0.174], ["C", 0.5, 1.0, 0.174], ["C", 0.6667, 0.3333, 0.174], ["C", 0.8333, 0.6667, 0.174], ["C", 0.8333, 0.1667, 0.174], ["Si", 1.0, 0.5, 0.2143], ["Si", 0.1667, 0.8333, 0.2143], ["Si", 0.0, 0.0, 0.2143], ["Si", 0.1667, 0.3333, 0.2143], ["Si", 0.3333, 0.6667, 0.2143], ["Si", 0.3333, 0.1667, 0.2143], ["Si", 0.5, 0.5, 0.2143], ["Si", 0.6667, 0.8333, 0.2143], ["Si", 0.5, 1.0, 0.2143], ["Si", 0.6667, 0.3333, 0.2143], ["Si", 0.8333, 0.6667, 0.2143], ["Si", 0.8333, 0.1667, 0.2143], ["C", 0.1667, 0.6667, 0.2277], ["C", 0.3333, 0.0, 0.2277], ["C", 0.1667, 0.1667, 0.2277], ["C", 0.3333, 0.5, 0.2277], ["C", 0.5, 0.8333, 0.2277], ["C", 0.5, 0.3333, 0.2277], ["C", 0.6667, 0.6667, 0.2277], ["C", 0.8333, 0.0, 0.2277], ["C", 0.6667, 0.1667, 0.2277], ["C", 0.8333, 0.5, 0.2277], ["C", 0.0, 0.8333, 0.2277], ["C", 0.0, 0.3333, 0.2277], ["H", 0.1667, 0.6667, 0.2505], ["H", 0.3333, 0.0, 0.2505], ["H", 0.1667, 0.1667, 0.2505], ["H", 0.3333, 0.5, 0.2505], ["H", 0.5, 0.8333, 0.2505], ["H", 0.5, 0.3333, 0.2505], ["H", 0.6667, 0.6667, 0.2505], ["H", 0.8333, 0.0, 0.2505], ["H", 0.6667, 0.1667, 0.2505], ["H", 0.8333, 0.5, 0.2505], ["H", 0.0, 0.8333, 0.2505], ["H", 0.0, 0.3333, 0.2505], ["O", 0.3022, 0.1051, 0.9053], ["N", 0.5316, 0.7013, 0.7345], ["O", 0.0963, 0.4596, 0.9067], ["O", 0.7139, 0.2588, 0.7456], ["B", 0.1491, 0.4341, 0.8243], ["O", 0.0275, 0.6065, 0.6566], ["B", 0.6593, 0.8327, 0.6668], ["B", 0.5698, 0.1768, 0.741], ["N", 0.5166, 0.3066, 0.8843], ["B", 0.5574, 0.3835, 0.7223], ["B", 0.6805, 0.3974, 0.8207], ["O", 0.0327, 0.3488, 0.8077], ["B", 0.9665, 0.3505, 0.897], ["O", 0.3546, 0.9654, 0.6571], ["N", 0.8419, 0.7162, 0.7851], ["O", 0.1205, 0.841, 0.6718], ["N", 0.3419, 0.7802, 0.7367], ["O", 0.0673, 0.9506, 0.8007], ["O", 0.6712, 0.8352, 0.9658], ["O", 0.1667, 0.8374, 0.6208], ["O", 0.5088, 0.5043, 0.9656], ["O", 0.6364, 0.2953, 0.9661], ["O", 0.1816, 0.8505, 0.9678], ["O", 0.9649, 0.1001, 0.7994], ["B", 0.6571, 0.6904, 0.865], ["O", 0.2125, 0.3831, 0.8426], ["O", 0.7384, 0.9992, 0.9269], ["B", 0.1839, 0.5999, 0.897], ["O", 0.1787, 0.8623, 0.7224], ["B", 0.935, 0.4797, 0.6432], ["B", 0.1096, 0.0987, 0.6825], ["B", 0.4509, 0.1875, 0.9054], ["O", 0.692, 0.8781, 0.6968], ["B", 0.2313, 0.6811, 0.8428], ["O", 0.7443, 0.7072, 0.7198], ["O", 0.3424, 0.4526, 0.9276], ["O", 0.8058, 0.6718, 0.6184], ["O", 0.1185, 0.6236, 0.7106], ["O", 0.8206, 0.1948, 0.7832], ["O", 0.5029, 0.1123, 0.8563], ["O", 0.798, 0.0048, 0.6571], ["B", 0.7713, 0.6106, 0.7058], ["B", 0.9419, 0.2145, 0.7972], ["B", 0.9472, 0.2782, 0.7116], ["O", 0.2096, 0.2387, 0.879], ["O", 0.8977, 0.6707, 0.6911], ["B", 0.8745, 0.0652, 0.6308], ["O", 0.9748, 0.4654, 0.6169], ["O", 0.1643, 0.1861, 0.6603], ["O", 0.5016, 0.0071, 0.6168], ["O", 0.1819, 0.6432, 0.8699], ["B", 0.9299, 0.632, 0.9545], ["B", 0.8241, 0.1384, 0.9354], ["B", 0.5196, 0.2482, 0.8568], ["O", 0.3594, 0.5396, 0.653], ["O", 0.5809, 0.5054, 0.9182], ["O", 0.5884, 0.5782, 0.7725], ["O", 0.3363, 0.6781, 0.9647], ["B", 0.2205, 0.885, 0.6468], ["B", 0.1711, 0.9294, 0.699], ["N", 0.0453, 0.9785, 0.9626], ["O", 0.8145, 0.378, 0.6567], ["O", 0.1686, 0.3507, 0.9656], ["O", 0.4962, 0.0365, 0.7499], ["B", 0.074, 0.8603, 0.9536], ["B", 0.6404, 0.8759, 0.9404], ["B", 0.8242, 0.246, 0.7567], ["B", 0.572, 0.4557, 0.8909], ["B", 0.3714, 0.7191, 0.9367], ["O", 0.1494, 0.1352, 0.8338], ["O", 0.6864, 0.814, 0.8599], ["O", 0.6273, 0.5563, 0.869], ["B", 0.4166, 0.68, 0.6434], ["O", 0.9727, 0.0338, 0.6933], ["O", 0.8187, 0.1392, 0.6167], ["O", 0.9831, 0.5453, 0.9644], ["O", 0.7935, 0.405, 0.8364], ["O", 0.8823, 0.2405, 0.9148], ["B", 0.8529, 0.0458, 0.6862], ["O", 0.9263, 0.3605, 0.8699], ["O", 0.2042, 0.5792, 0.8224], ["O", 0.2702, 0.6967, 0.9169], ["N", 0.0004, 0.0589, 0.6198], ["O", 0.7118, 0.7386, 0.6584], ["O", 0.5101, 0.0329, 0.9661], ["B", 0.211, 0.7523, 0.7235], ["B", 0.537, 0.5739, 0.7461], ["B", 0.0038, 0.6899, 0.6742], ["O", 0.5005, 0.2394, 0.7282], ["O", 0.8416, 0.1569, 0.6986], ["O", 0.7011, 0.463, 0.7955], ["B", 0.3422, 0.4501, 0.63], ["O", 0.5117, 0.7902, 0.9273], ["O", 0.3066, 0.1681, 0.9661], ["B", 0.5577, 0.1638, 0.9524], ["O", 0.2725, 0.1421, 0.6182], ["O", 0.5887, 0.1637, 0.6569], ["O", 0.7387, 0.1614, 0.8447], ["O", 0.8394, 0.1756, 0.964], ["B", 0.9538, 0.8323, 0.7917], ["O", 0.5404, 0.9865, 0.8181], ["O", 0.3537, 0.8583, 0.7848], ["O", 0.8168, 0.635, 0.968], ["O", 0.5326, 0.1639, 0.924], ["O", 0.6922, 0.8198, 0.6143], ["O", 0.3563, 0.6952, 0.6183], ["N", 0.2058, 0.335, 0.6189], ["B", 0.4838, 0.047, 0.6429], ["B", 0.2223, 0.1756, 0.9027], ["B", 0.4782, 0.489, 0.9375], ["O", 0.9974, 0.7466, 0.9351], ["B", 0.188, 0.2511, 0.8511], ["O", 0.6892, 0.464, 0.7086], ["B", 0.5928, 0.0827, 0.8395], ["O", 0.5433, 0.3235, 0.8319], ["O", 0.4758, 0.4944, 0.6166], ["O", 0.9474, 0.2967, 0.7406], ["B", 0.1568, 0.5171, 0.708], ["B", 0.7352, 0.7378, 0.6302], ["O", 0.0603, 0.3858, 0.6968], ["N", 0.1634, 0.1942, 0.9288], ["B", 0.2202, 0.3394, 0.9398], ["O", 0.2914, 0.5503, 0.7164], ["B", 0.8163, 0.3065, 0.8507], ["B", 0.7105, 0.5865, 0.7841], ["B", 0.1595, 0.1797, 0.6301], ["B", 0.3978, 0.889, 0.8123], ["B", 0.0615, 0.0691, 0.8114], ["B", 0.4048, 0.8997, 0.7577], ["O", 0.52, 0.7982, 0.658], ["O", 0.2003, 0.0643, 0.6981], ["O", 0.6572, 0.3224, 0.6174], ["O", 0.306, 0.8229, 0.8347], ["B", 0.6887, 0.2852, 0.6431], ["B", 0.1723, 0.1114, 0.9525], ["B", 0.657, 0.7682, 0.717], ["B", 0.389, 0.6805, 0.7291], ["O", 0.4818, 0.449, 0.7304]]}, "structure_after_r2scan": {"lattice_angstrom": [[9.228, 5.328, 0.0], [-9.228, 5.328, 0.0], [0.0, 0.0, 47.004]], "sites_fractional": [["Si", 0.9957, 0.4942, 0.5832], ["Si", 0.1656, 0.8341, 0.585], ["Si", 0.0009, 0.0109, 0.5835], ["Si", 0.1722, 0.3318, 0.5829], ["Si", 0.3345, 0.6688, 0.5834], ["Si", 0.3229, 0.1612, 0.5828], ["Si", 0.4946, 0.4964, 0.5817], ["Si", 0.6689, 0.831, 0.5812], ["Si", 0.5008, 0.0008, 0.5822], ["Si", 0.6631, 0.3308, 0.5828], ["Si", 0.828, 0.6682, 0.5837], ["Si", 0.8328, 0.1632, 0.5817], ["C", 0.1644, 0.6662, 0.5716], ["C", 0.3316, 0.9975, 0.5702], ["C", 0.1653, 0.1666, 0.5673], ["C", 0.3322, 0.5031, 0.569], ["C", 0.5013, 0.8339, 0.57], ["C", 0.4957, 0.3293, 0.5702], ["C", 0.6629, 0.6622, 0.5686], ["C", 0.8316, 0.998, 0.5683], ["C", 0.6673, 0.1673, 0.5694], ["C", 0.8313, 0.5012, 0.5708], ["C", 0.9992, 0.836, 0.5721], ["C", 0.0013, 0.3317, 0.57], ["Si", 0.1662, 0.6666, 0.5302], ["Si", 0.3324, 0.9993, 0.5298], ["Si", 0.1662, 0.1665, 0.5287], ["Si", 0.3327, 0.5005, 0.5293], ["Si", 0.5003, 0.8332, 0.5295], ["Si", 0.4987, 0.3322, 0.5297], ["Si", 0.6659, 0.6655, 0.529], ["Si", 0.8335, 0.9997, 0.529], ["Si", 0.6668, 0.1668, 0.5293], ["Si", 0.8328, 0.5005, 0.5299], ["Si", 0.0002, 0.8342, 0.5305], ["Si", 0.0008, 0.3328, 0.5297], ["C", 0.1667, 0.5, 0.5162], ["C", 0.3333, 0.8333, 0.5162], ["C", 0.1667, 1.0, 0.5162], ["C", 0.3333, 0.3333, 0.5162], ["C", 0.5, 0.6667, 0.5162], ["C", 0.5, 0.1667, 0.5162], ["C", 0.6667, 0.5, 0.5162], ["C", 0.8333, 0.8333, 0.5162], ["C", 0.6667, 1.0, 0.5162], ["C", 0.8333, 0.3333, 0.5162], ["C", 0.0, 0.6667, 0.5162], ["C", 0.0, 0.1667, 0.5162], ["Si", 0.1667, 0.5, 0.4759], ["Si", 0.3333, 0.8333, 0.4759], ["Si", 0.1667, 1.0, 0.4759], ["Si", 0.3333, 0.3333, 0.4759], ["Si", 0.5, 0.6667, 0.4759], ["Si", 0.5, 0.1667, 0.4759], ["Si", 0.6667, 0.5, 0.4759], ["Si", 0.8333, 0.8333, 0.4759], ["Si", 0.6667, 1.0, 0.4759], ["Si", 0.8333, 0.3333, 0.4759], ["Si", 0.0, 0.6667, 0.4759], ["Si", 0.0, 0.1667, 0.4759], ["C", 0.1667, 0.6667, 0.4625], ["C", 0.3333, 0.0, 0.4625], ["C", 0.1667, 0.1667, 0.4625], ["C", 0.3333, 0.5, 0.4625], ["C", 0.5, 0.8333, 0.4625], ["C", 0.5, 0.3333, 0.4625], ["C", 0.6667, 0.6667, 0.4625], ["C", 0.8333, 0.0, 0.4625], ["C", 0.6667, 0.1667, 0.4625], ["C", 0.8333, 0.5, 0.4625], ["C", 0.0, 0.8333, 0.4625], ["C", 0.0, 0.3333, 0.4625], ["Si", 0.1667, 0.6667, 0.4223], ["Si", 0.3333, 0.0, 0.4223], ["Si", 0.1667, 0.1667, 0.4223], ["Si", 0.3333, 0.5, 0.4223], ["Si", 0.5, 0.8333, 0.4223], ["Si", 0.5, 0.3333, 0.4223], ["Si", 0.6667, 0.6667, 0.4223], ["Si", 0.8333, 0.0, 0.4223], ["Si", 0.6667, 0.1667, 0.4223], ["Si", 0.8333, 0.5, 0.4223], ["Si", 0.0, 0.8333, 0.4223], ["Si", 0.0, 0.3333, 0.4223], ["C", 1.0, 0.5, 0.409], ["C", 0.1667, 0.8333, 0.409], ["C", 0.0, 0.0, 0.409], ["C", 0.1667, 0.3333, 0.409], ["C", 0.3333, 0.6667, 0.409], ["C", 0.3333, 0.1667, 0.409], ["C", 0.5, 0.5, 0.409], ["C", 0.6667, 0.8333, 0.409], ["C", 0.5, 1.0, 0.409], ["C", 0.6667, 0.3333, 0.409], ["C", 0.8333, 0.6667, 0.409], ["C", 0.8333, 0.1667, 0.409], ["Si", 1.0, 0.5, 0.3688], ["Si", 0.1667, 0.8333, 0.3688], ["Si", 0.0, 0.0, 0.3688], ["Si", 0.1667, 0.3333, 0.3688], ["Si", 0.3333, 0.6667, 0.3688], ["Si", 0.3333, 0.1667, 0.3688], ["Si", 0.5, 0.5, 0.3688], ["Si", 0.6667, 0.8333, 0.3688], ["Si", 0.5, 1.0, 0.3688], ["Si", 0.6667, 0.3333, 0.3688], ["Si", 0.8333, 0.6667, 0.3688], ["Si", 0.8333, 0.1667, 0.3688], ["C", 0.1667, 0.6667, 0.3553], ["C", 0.3333, 0.0, 0.3553], ["C", 0.1667, 0.1667, 0.3553], ["C", 0.3333, 0.5, 0.3553], ["C", 0.5, 0.8333, 0.3553], ["C", 0.5, 0.3333, 0.3553], ["C", 0.6667, 0.6667, 0.3553], ["C", 0.8333, 0.0, 0.3553], ["C", 0.6667, 0.1667, 0.3553], ["C", 0.8333, 0.5, 0.3553], ["C", 0.0, 0.8333, 0.3553], ["C", 0.0, 0.3333, 0.3553], ["H", 0.1667, 0.6667, 0.3326], ["H", 0.3333, 0.0, 0.3326], ["H", 0.1667, 0.1667, 0.3326], ["H", 0.3333, 0.5, 0.3326], ["H", 0.5, 0.8333, 0.3326], ["H", 0.5, 0.3333, 0.3326], ["H", 0.6667, 0.6667, 0.3326], ["H", 0.8333, 0.0, 0.3326], ["H", 0.6667, 0.1667, 0.3326], ["H", 0.8333, 0.5, 0.3326], ["H", 0.0, 0.8333, 0.3326], ["H", 0.0, 0.3333, 0.3326], ["Si", 0.996, 0.5068, 0.9986], ["Si", 0.1722, 0.8361, 0.0021], ["Si", 0.0065, 0.9936, 0.9984], ["Si", 0.1675, 0.3374, 0.9997], ["Si", 0.3356, 0.6692, 0.9993], ["Si", 0.33, 0.1671, 0.0011], ["Si", 0.5011, 0.5002, 0.0002], ["Si", 0.6688, 0.8337, 0.0004], ["Si", 0.5035, 0.0055, 0.0007], ["Si", 0.6625, 0.3264, 0.0008], ["Si", 0.8271, 0.6593, 0.0023], ["Si", 0.8354, 0.166, 0.999], ["C", 0.168, 0.6665, 0.013], ["C", 0.3363, 0.0037, 0.0142], ["C", 0.1639, 0.1675, 0.0133], ["C", 0.3349, 0.502, 0.0128], ["C", 0.5016, 0.8362, 0.0127], ["C", 0.4986, 0.3325, 0.0134], ["C", 0.6651, 0.6666, 0.014], ["C", 0.839, 0.0001, 0.0119], ["C", 0.6708, 0.1659, 0.0142], ["C", 0.8283, 0.494, 0.0142], ["C", 0.9989, 0.8279, 0.014], ["C", 0.9999, 0.3379, 0.0113], ["Si", 0.1666, 0.6659, 0.0534], ["Si", 0.3342, 0.0009, 0.054], ["Si", 0.1655, 0.1666, 0.0534], ["Si", 0.3336, 0.5004, 0.0533], ["Si", 0.5002, 0.834, 0.0533], ["Si", 0.4996, 0.3331, 0.0536], ["Si", 0.6661, 0.6666, 0.0539], ["Si", 0.8351, 0.0003, 0.0529], ["Si", 0.6678, 0.1665, 0.0538], ["Si", 0.8324, 0.4981, 0.0539], ["Si", 0.9994, 0.8326, 0.0538], ["Si", 0.9997, 0.3346, 0.0527], ["C", 0.1667, 0.5, 0.0668], ["C", 0.3333, 0.8333, 0.0668], ["C", 0.1667, 1.0, 0.0668], ["C", 0.3333, 0.3333, 0.0668], ["C", 0.5, 0.6667, 0.0668], ["C", 0.5, 0.1667, 0.0668], ["C", 0.6667, 0.5, 0.0668], ["C", 0.8333, 0.8333, 0.0668], ["C", 0.6667, 1.0, 0.0668], ["C", 0.8333, 0.3333, 0.0668], ["C", 0.0, 0.6667, 0.0668], ["C", 0.0, 0.1667, 0.0668], ["Si", 0.1667, 0.5, 0.1071], ["Si", 0.3333, 0.8333, 0.1071], ["Si", 0.1667, 1.0, 0.1071], ["Si", 0.3333, 0.3333, 0.1071], ["Si", 0.5, 0.6667, 0.1071], ["Si", 0.5, 0.1667, 0.1071], ["Si", 0.6667, 0.5, 0.1071], ["Si", 0.8333, 0.8333, 0.1071], ["Si", 0.6667, 1.0, 0.1071], ["Si", 0.8333, 0.3333, 0.1071], ["Si", 0.0, 0.6667, 0.1071], ["Si", 0.0, 0.1667, 0.1071], ["C", 0.1667, 0.6667, 0.1206], ["C", 0.3333, 0.0, 0.1206], ["C", 0.1667, 0.1667, 0.1206], ["C", 0.3333, 0.5, 0.1206], ["C", 0.5, 0.8333, 0.1206], ["C", 0.5, 0.3333, 0.1206], ["C", 0.6667, 0.6667, 0.1206], ["C", 0.8333, 0.0, 0.1206], ["C", 0.6667, 0.1667, 0.1206], ["C", 0.8333, 0.5, 0.1206], ["C", 0.0, 0.8333, 0.1206], ["C", 0.0, 0.3333, 0.1206], ["Si", 0.1667, 0.6667, 0.1607], ["Si", 0.3333, 0.0, 0.1607], ["Si", 0.1667, 0.1667, 0.1607], ["Si", 0.3333, 0.5, 0.1607], ["Si", 0.5, 0.8333, 0.1607], ["Si", 0.5, 0.3333, 0.1607], ["Si", 0.6667, 0.6667, 0.1607], ["Si", 0.8333, 0.0, 0.1607], ["Si", 0.6667, 0.1667, 0.1607], ["Si", 0.8333, 0.5, 0.1607], ["Si", 0.0, 0.8333, 0.1607], ["Si", 0.0, 0.3333, 0.1607], ["C", 1.0, 0.5, 0.174], ["C", 0.1667, 0.8333, 0.174], ["C", 0.0, 0.0, 0.174], ["C", 0.1667, 0.3333, 0.174], ["C", 0.3333, 0.6667, 0.174], ["C", 0.3333, 0.1667, 0.174], ["C", 0.5, 0.5, 0.174], ["C", 0.6667, 0.8333, 0.174], ["C", 0.5, 1.0, 0.174], ["C", 0.6667, 0.3333, 0.174], ["C", 0.8333, 0.6667, 0.174], ["C", 0.8333, 0.1667, 0.174], ["Si", 1.0, 0.5, 0.2143], ["Si", 0.1667, 0.8333, 0.2143], ["Si", 0.0, 0.0, 0.2143], ["Si", 0.1667, 0.3333, 0.2143], ["Si", 0.3333, 0.6667, 0.2143], ["Si", 0.3333, 0.1667, 0.2143], ["Si", 0.5, 0.5, 0.2143], ["Si", 0.6667, 0.8333, 0.2143], ["Si", 0.5, 1.0, 0.2143], ["Si", 0.6667, 0.3333, 0.2143], ["Si", 0.8333, 0.6667, 0.2143], ["Si", 0.8333, 0.1667, 0.2143], ["C", 0.1667, 0.6667, 0.2277], ["C", 0.3333, 0.0, 0.2277], ["C", 0.1667, 0.1667, 0.2277], ["C", 0.3333, 0.5, 0.2277], ["C", 0.5, 0.8333, 0.2277], ["C", 0.5, 0.3333, 0.2277], ["C", 0.6667, 0.6667, 0.2277], ["C", 0.8333, 0.0, 0.2277], ["C", 0.6667, 0.1667, 0.2277], ["C", 0.8333, 0.5, 0.2277], ["C", 0.0, 0.8333, 0.2277], ["C", 0.0, 0.3333, 0.2277], ["H", 0.1667, 0.6667, 0.2505], ["H", 0.3333, 0.0, 0.2505], ["H", 0.1667, 0.1667, 0.2505], ["H", 0.3333, 0.5, 0.2505], ["H", 0.5, 0.8333, 0.2505], ["H", 0.5, 0.3333, 0.2505], ["H", 0.6667, 0.6667, 0.2505], ["H", 0.8333, 0.0, 0.2505], ["H", 0.6667, 0.1667, 0.2505], ["H", 0.8333, 0.5, 0.2505], ["H", 0.0, 0.8333, 0.2505], ["H", 0.0, 0.3333, 0.2505], ["O", 0.327, 0.1198, 0.9045], ["N", 0.5551, 0.6718, 0.7467], ["O", 0.1072, 0.4426, 0.9102], ["O", 0.7236, 0.22, 0.7593], ["B", 0.1725, 0.4139, 0.8233], ["O", 0.0269, 0.6002, 0.6583], ["B", 0.6101, 0.7657, 0.6726], ["B", 0.5811, 0.1489, 0.752], ["N", 0.5491, 0.317, 0.8837], ["B", 0.5974, 0.3718, 0.736], ["B", 0.7598, 0.4234, 0.8254], ["O", 0.0531, 0.3199, 0.8079], ["B", 0.9887, 0.3267, 0.8982], ["O", 0.3526, 0.9606, 0.6563], ["N", 0.9494, 0.7323, 0.7774], ["O", 0.127, 0.8334, 0.6735], ["N", 0.3839, 0.7691, 0.7411], ["O", 0.1661, 0.9583, 0.7997], ["O", 0.6721, 0.8277, 0.9662], ["O", 0.1609, 0.8303, 0.621], ["O", 0.5142, 0.5021, 0.9659], ["O", 0.6389, 0.2951, 0.9661], ["O", 0.1803, 0.8485, 0.9674], ["O", 0.046, 0.0913, 0.7999], ["B", 0.7419, 0.713, 0.8694], ["O", 0.2619, 0.3739, 0.8361], ["O", 0.7396, 0.9899, 0.9271], ["B", 0.1872, 0.5807, 0.8989], ["O", 0.2704, 0.8887, 0.7176], ["B", 0.9344, 0.4779, 0.6438], ["B", 0.1382, 0.1079, 0.6838], ["B", 0.4752, 0.1968, 0.9044], ["O", 0.6218, 0.7931, 0.7011], ["B", 0.24, 0.6515, 0.8458], ["O", 0.7641, 0.6981, 0.7203], ["O", 0.3509, 0.4559, 0.928], ["O", 0.8035, 0.6747, 0.6189], ["O", 0.2108, 0.6539, 0.7028], ["O", 0.873, 0.139, 0.7804], ["O", 0.5462, 0.1303, 0.8547], ["O", 0.8572, 0.0623, 0.6594], ["B", 0.8035, 0.5985, 0.7143], ["B", 0.9935, 0.1839, 0.7966], ["B", 0.9702, 0.301, 0.7163], ["O", 0.232, 0.2496, 0.8781], ["O", 0.9381, 0.6508, 0.7021], ["B", 0.9, 0.0868, 0.6313], ["O", 0.9763, 0.468, 0.6173], ["O", 0.1885, 0.1742, 0.6593], ["O", 0.502, 0.0002, 0.6166], ["O", 0.1723, 0.6068, 0.8713], ["B", 0.9311, 0.6312, 0.9544], ["B", 0.8239, 0.1285, 0.9361], ["B", 0.5712, 0.269, 0.8564], ["O", 0.3497, 0.5244, 0.6532], ["O", 0.5891, 0.5039, 0.9188], ["O", 0.6896, 0.6209, 0.7825], ["O", 0.3377, 0.6752, 0.9649], ["B", 0.2172, 0.875, 0.6467], ["B", 0.2115, 0.9335, 0.6978], ["N", 0.0503, 0.9815, 0.962], ["O", 0.8117, 0.3752, 0.6566], ["O", 0.1694, 0.3446, 0.965], ["O", 0.4901, 0.0133, 0.7615], ["B", 0.0743, 0.86, 0.9531], ["B", 0.6422, 0.8671, 0.9407], ["B", 0.8513, 0.2239, 0.7617], ["B", 0.604, 0.4642, 0.892], ["B", 0.3742, 0.7112, 0.937], ["O", 0.2297, 0.1349, 0.8349], ["O", 0.7977, 0.8417, 0.8642], ["O", 0.6851, 0.5731, 0.8726], ["B", 0.3991, 0.663, 0.6433], ["O", 0.0166, 0.0882, 0.6973], ["O", 0.8285, 0.1442, 0.6164], ["O", 0.9828, 0.5431, 0.9641], ["O", 0.8539, 0.4062, 0.8431], ["O", 0.8854, 0.2308, 0.9158], ["B", 0.9118, 0.1106, 0.6855], ["O", 0.9752, 0.3137, 0.8694], ["O", 0.2056, 0.5538, 0.8243], ["O", 0.2741, 0.688, 0.9168], ["N", 0.0106, 0.0614, 0.6189], ["O", 0.6982, 0.7224, 0.6595], ["O", 0.5128, 0.0319, 0.9658], ["B", 0.2899, 0.772, 0.7201], ["B", 0.592, 0.5731, 0.7611], ["B", 0.0218, 0.6807, 0.6793], ["O", 0.5305, 0.2236, 0.7371], ["O", 0.8633, 0.1826, 0.7024], ["O", 0.8158, 0.5084, 0.8025], ["B", 0.3421, 0.4415, 0.6298], ["O", 0.5143, 0.7802, 0.9274], ["O", 0.3111, 0.1678, 0.9659], ["B", 0.5653, 0.164, 0.9522], ["O", 0.2794, 0.1357, 0.6164], ["O", 0.5864, 0.16, 0.6564], ["O", 0.7729, 0.1533, 0.8418], ["O", 0.834, 0.1669, 0.9643], ["B", 0.0574, 0.8448, 0.7876], ["O", 0.5638, 0.968, 0.8221], ["O", 0.3828, 0.8061, 0.7912], ["O", 0.8194, 0.6368, 0.9679], ["O", 0.5511, 0.1663, 0.9235], ["O", 0.6886, 0.8209, 0.6157], ["O", 0.3428, 0.6806, 0.6184], ["N", 0.2102, 0.3265, 0.6183], ["B", 0.4829, 0.0428, 0.6423], ["B", 0.2433, 0.1854, 0.902], ["B", 0.4853, 0.488, 0.9378], ["O", 0.9974, 0.7448, 0.9348], ["B", 0.2402, 0.2514, 0.8494], ["O", 0.7226, 0.4534, 0.7203], ["B", 0.6259, 0.0826, 0.8397], ["O", 0.6167, 0.3564, 0.8327], ["O", 0.4775, 0.4954, 0.6167], ["O", 0.9651, 0.3195, 0.7448], ["B", 0.2037, 0.5241, 0.7097], ["B", 0.7286, 0.736, 0.6309], ["O", 0.086, 0.4002, 0.7009], ["N", 0.1762, 0.197, 0.9275], ["B", 0.2262, 0.34, 0.9392], ["O", 0.3132, 0.5265, 0.7253], ["B", 0.8647, 0.2899, 0.8514], ["B", 0.8161, 0.6189, 0.7874], ["B", 0.1706, 0.1716, 0.629], ["B", 0.4267, 0.8567, 0.8181], ["B", 0.1484, 0.0683, 0.8117], ["B", 0.4276, 0.8695, 0.765], ["O", 0.5023, 0.7768, 0.6586], ["O", 0.2155, 0.0581, 0.6995], ["O", 0.6546, 0.3208, 0.6173], ["O", 0.34, 0.7935, 0.8413], ["B", 0.6864, 0.2828, 0.6428], ["B", 0.1787, 0.1136, 0.952], ["B", 0.6511, 0.7248, 0.7228], ["B", 0.4146, 0.6525, 0.7386], ["O", 0.5351, 0.434, 0.7512]]}, "definitions": "The barrier for holes is the channel's valence edge less the insulator's, and that for electrons is the insulator's conduction edge less the channel's. By our own rule, the glass's valence edge passes over one filled level for every 20 anions, which in oxides usually puts it 0.2 to 0.7 eV under the highest, and with nitrogen can put it further. Its conduction edge passes over up to as many empty levels that are spread over fewer than ten atoms.", "run_times": ["r²SCAN and HSE06 on the channel's crystal (8 atoms): 8 s on 16 vCPUs (Intel Xeon).", "melt, quench and vibrations of the glass with PET-MAD, 6 runs (136 atoms): 3,116 to 3,662 s each on 4 vCPUs (AMD EPYC).", "r²SCAN relaxation of the glass in the DFT code, 6 runs (136 atoms): 267 to 614 s each on 16 vCPUs (AMD EPYC).", "levels of the glass in the DFT code, once with HSE06 and twice with dielectric-dependent PBE0, 6 runs (136 atoms): 263 to 459 s each on 16 vCPUs (AMD EPYC, Intel Xeon).", "melt and quench of the insulator on the channel with PET-MAD, 10 runs (306 atoms): 1,267 to 2,378 s each on 16 vCPUs (AMD EPYC).", "r²SCAN relaxation of the stack in the DFT code, 10 runs (402 atoms): 190 to 589 s each on 16 vCPUs (AMD EPYC, Intel Xeon)."]}